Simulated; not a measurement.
{"formula": "Sc2MgO", "space_group": "R-3m", "property": "surface energy and work function", "of": {"face": "(1 0 -1 1)", "terminations": ["Mg, with Sc at 0.61 Å beneath it as cut", "Sc, with O at 0.78 Å beneath it as cut"]}, "method": {"name": "r²SCAN on a slab", "program": "dft", "known_error": "In our r²SCAN tests, work functions were 0.2 eV too low on average and up to 0.7 (37 faces of 16 crystals), and five elements' mean surface energies within 21% of measurement; compounds' are untested."}, "notes": ["The surface stress is rough: in our test on one face of a metal, it went from 0.8 to 1.9 N/m with the mesh and the thickness.", "The cut breaks 24.1 Sc–Sc (3.05 to 3.23 Å), 12.1 Sc–Mg (3.21 Å), 8.0 Mg–Mg (3.23 Å) and 8.0 Sc–O (2.22 Å) bonds per nm², for the two new faces together.", "The slab's two sides differ, so its energy and stress are their means, and any pair of numbers is in the order of the terminations.", "The slab is bare and stoichiometric. A learned potential (PET-OMat) chose its cut and starting positions, from which r²SCAN relaxed it, with its middle held. A reconstruction may have been missed, and no other thickness was tried."], "values": {"mean_surface_energy_J_per_m2": 1.28, "work_function_eV": [3.53, 3.18], "mean_tensile_surface_stress_averaged_over_directions_N_per_m": 1.0, "outer_atoms_move_out_from_slab_middle_A": [{"Mg": -0.09}, {"Sc": -0.22}]}, "structure": {"cell": {"a": 3.229, "c": 22.915}, "sites": [["Sc", "6c", 0, 0, 0.2194], ["Mg", "3a", 0, 0, 0], ["O", "3b", 0, 0, 0.5]], "relaxed_in": "r²SCAN", "starting_structure": "a calculated one from the Alexandria database", "slab": {"atoms": 24, "thickness_A": 16.7, "surface_cell": {"a": 3.23, "b": 7.86, "gamma": 101.9}}}, "ground_state": {"method": "r²SCAN", "program": "dft", "energy_above_hull_meV_per_atom": 60, "magnetic_order": "none"}, "notes_on_the_results": {"notes": ["Another cut of this face gives 1.27 J/m²."]}, "run_times": {"this_property": ["The learned potential PET-OMat, first guess at the structure, which DFT may not use (4 atoms): 9 s on 4 vCPUs (AMD EPYC).", "The learned potential PET-OMat, screening and relaxations of candidate slabs, 3 runs (at most 112 atoms): from 20 s (1 face) to 2.1 min (13 faces) on 16 vCPUs (AMD EPYC), summing to 3.1 min.", "r²SCAN relaxation in a fixed cell, 2 runs (cell with vacuum, 5 steps): 9 s (8 atoms, 144 k-points) and 59 s (24 atoms, 60 k-points) on 4 vCPUs (AMD EPYC 9R45).", "r²SCAN relaxation in a fixed cell, 2 runs (cell with vacuum, 5 steps): 39 s (24 atoms, 60 k-points) and 87 s (48 atoms, 36 k-points) on 16 vCPUs (AMD EPYC).", "r²SCAN single point, 4 runs: from 11 s (8 atoms, 289 k-points, cell with vacuum) to 2.8 min (48 atoms, 68 k-points, cell with vacuum) on 4 vCPUs, summing to 6.0 min.", "r²SCAN single point, 2 runs: 26 s (8 atoms, 1,632 k-points) and 64 s (24 atoms, 119 k-points, cell with vacuum) on 16 vCPUs.", "r²SCAN single point, 2 runs (4 atoms): 13 s (2,601 k-points) and 58 s (3,094 k-points) on 4 vCPUs.", "Together these used 2.3 vCPU-hours.", "These runs were for 4 cuts of its faces together."]}}